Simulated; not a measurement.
{"formula": "KBr", "space_group": "Fm-3m", "property": "the elastic constants, and the bulk, shear and Young's moduli", "method": {"name": "small strains, starting from the crystal as relaxed in rVV10", "program": "VASP 6.6.1", "run_in": "rVV10", "as_run": ["VASP strained the relaxed crystal, in rVV10."], "in_general": "The cell is strained slightly along each independent direction, its atoms are relaxed, and the elastic constants are read from the stresses, in the ground state's own method and magnetic order. The moduli are Hill's means for a dense polycrystal at 0 K. They say how a perfect crystal gives at first, and nothing of when it yields or breaks. Our DFT code, VASP or ABINIT gives the forces and stresses, and our own scripts fit the constants to them. Outside our DFT code they also relax the atoms, and they correct VASP's stress for its cutoff."}, "notes": ["VASP strained the relaxed crystal, in rVV10."], "caution": "Some of these results are doubtful; see the notes after them.", "structure": {"cell": {"a": 6.554}, "sites": [["K", "4a", 0, 0, 0], ["Br", "4b", 0.5, 0.5, 0.5]], "relaxed_in": "rVV10", "starting_structure": "a measured one from the Crystallography Open Database"}, "values": {"bulk_modulus_in_GPa": 18, "shear_modulus_in_GPa": 9, "Young's_modulus_in_GPa": 23}, "notes_on_the_results": {"notes": ["Elastic constants in GPa (atoms relaxed under strains of about 1%): C₁₁ = 44.5, C₁₂ = 4.4, C₄₄ = 4.7.", "A polycrystal, by Hill's mean: bulk modulus 17.8 GPa, shear modulus 8.8 GPa, Young's modulus 22.8 GPa, Poisson's ratio 0.29. The crystal is so anisotropic that the mean is only a rough guide, since Reuss's and Voigt's bounds put the shear modulus between 6.8 and 10.9 GPa."]}, "run_times": {"this_calculation": ["The learned potential PET-OMat, finite-difference Hessian to precondition DFT's relaxation, 2 runs (2 atoms): 1 s each on 4 vCPUs (AMD EPYC).", "VASP, rVV10 relaxation in a fixed cell for the elastic constants, 2 runs (2 atoms, 7×7×7 k-mesh, 1 step): 19 to 34 s each on 16 vCPUs.", "Together these used 14 vCPU-minutes."]}}